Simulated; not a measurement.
{"formula": "Ba2CrNbS6", "space_group": "C2/m", "property": "barrier to an ion's migration", "of": {"ion": "Ba", "charge": 2, "mechanism": "interstitial", "path": "the easiest"}, "method": {"name": "HSE06 in a supercell, on paths from nudged elastic bands in the learned potential PET-OMat", "program": "The DFT code, with UPET 0.3.1 and ASE 3.30 for the paths", "known_error": "In our tests on 21 barriers of charged defects in insulators, nearly all of them vacancies, HSE06 missed the measured one by 0.16 eV on average and was too low in 17, where r²SCAN missed by 0.13 eV; none of those tests was on a magnet."}, "notes": ["The barrier is the least energy, above the lowest form of one isolated interstitial, at which the hops that were found join into an endless path. The energy to make the interstitial, its binding to other defects, and zero-point motion are left out.", "The supercell has 120 atoms and repeats every 11.8 Å, with the crystal's lattice held. The interstitial is made by adding Ba²⁺, against a uniform background charge, so no polaron goes with it. The lattice is r²SCAN's, and HSE06's own could give another barrier. The potential has no notion of charge, so its own energies may be those of another charge.", "The potential's own figures and the hops' lengths come from structures that the learned potential PET-OMat relaxed and DFT didn't. The potential was trained on PBE, and has no notion of charge.", "HSE06 samples the supercell's whole zone with a mesh of 2 k-points.", "PET-OMat takes no spins as input, and learned mostly from parallel ones.", "The search follows a limited number of forms and hops, and can miss a lower path.", "Fixed settings of the search for hops, unless a run says otherwise: BFGS relaxes the defect's forms to 0.015 eV/Å or for 150 steps, whichever comes first. Each hop is first relaxed halfway along, in up to 5 of the roomiest ways past the atoms in between. Only hops that may bear on a barrier, and a few more, get a band, by one of those ways. Another way gets one only if its middle lies below that band's top, so a lower way can be missed. A band starts with 5 to 9 images between its ends, and has springs of 1 eV/Å² and the improved tangent. FIRE moves it to 0.3 eV/Å or for 25 steps, and then, with its top image climbing and looser limits for the others, to 0.04 eV/Å or for 80 steps. A band that passes a resting place is split there. A top image that hasn't settled is then moved on its own, by BFGS. A hop is given up if its ends relax to other places, if over 0.12 eV/Å is left on its top image, or if an atom jumps over 2.2 Å between images. In a larger cell BFGS relaxes each form and saddle to 0.01 eV/Å or for 110 steps, with a saddle kept from moving along its unstable mode, or along its band if none is found. It counts as lost there if its fastest atom's distance to one of its 4 nearest neighbours changes by over 0.3 Å. Any band still running 120 minutes into the search is stopped, and so is any relaxation at 180 minutes.", "Fixed settings of the denser bands in PET-OMat: up to 12 hops that still have no saddle, and may decide the easiest path or the barrier that was asked for, get such bands from two starts, and keep the lower. Those have 7 to 35 images between their ends, whatever number the run has set, and springs of 5 eV/Å². FIRE moves them whole for up to 250 steps, and only then do their top images climb, by BFGS. They are given up 220 minutes into the search, and in this potential the search's other two limits on time are 180 minutes longer than usual.", "Fixed settings of DFT's correction of a hop: it takes up to 10 quasi-Newton steps, which start from the potential's force constants and move no atom over 0.2 Å. They end once the next is predicted to change the energy by under 0.02 eV, or 0.06 after the last that is allowed, and that change is added. A saddle whose first forces reach 0.15 eV/Å (rms) is also tested by a step off it, if any step is left. HSE06 takes its own such steps after the semilocal functional's, from that one's geometry and force constants wherever it has settled the cell.", "The remaining notes are on the crystal's structure and ground state.", "r²SCAN can choose the wrong magnetic order, or give one to a crystal that really has none."], "caution": "Some of these results are doubtful; see the notes after them.", "values": {"barrier_eV": 1.11, "path_crosses_the_crystal": "in the ab plane", "hops_calculated_in_DFT": [{"between": "two like interstitial sites", "length_Å": 5.76, "saddle_above_the_lowest_form_eV": 1.11}, {"between": "two like interstitial sites", "atoms_move_by_Å": [5.73, 1.97], "saddle_above_the_lowest_form_eV": 1.43}, {"between": "two like interstitial sites", "atoms_move_by_Å": [4.95, 1.97], "saddle_above_the_lowest_form_eV": 1.44}, {"between": "two like interstitial sites", "atoms_move_in_step": false, "atoms_move_by_Å": [4.95, 3.3], "saddle_above_the_lowest_form_eV": 1.53}], "neighbours_of_the_moving_ion": {"at_the_limiting_saddle": "5 S at 2.87 to 3.24 Å, 1 more S at 3.38 Å and 2 Nb at 3.72 to 3.78 Å", "nearest_other_atom_there": "Ba at 3.27 Å", "nearest_S_there_had_they_not_moved": "2.15 to 3.99 Å"}, "by_the_learned_potential_alone": {"barrier_without_size_correction_eV": 1.28, "energies_along_the_limiting_hop_without_size_correction_eV": [0.0, 0.39, 0.78, 1.02, 1.2, 1.28, 1.22, 1.01, 0.82, 0.35, 0.01], "limiting_hop_bows_by_Å": 0.3}}, "structure": {"cell": {"a": 11.84, "b": 6.819, "c": 12.382, "beta": 112.58}, "sites": [["Ba", "4i", 0.1276, 0, 0.3667], ["Ba", "4i", 0.2868, 0, 0.8772], ["Cr", "4i", 0.4266, 0, 0.2432], ["Nb", "2a", 0, 0, 0], ["Nb", "2d", 0, 0.5, 0.5], ["S", "4i", 0.222, 0, 0.1001], ["S", "4i", 0.3671, 0, 0.6106], ["S", "8j", 0.0147, 0.2516, 0.8652], ["S", "8j", 0.1226, 0.257, 0.6425]], "relaxed_in": "r²SCAN", "starting_structure": "a calculated one from the Alexandria database"}, "ground_state": {"method": "r²SCAN", "program": "dft", "energy_above_hull_meV_per_atom": 24, "magnetic_order": "antiferromagnetic"}, "notes_on_the_results": {"notes": ["As the potential relaxes it in this supercell, without DFT, the interstitial is at (0.05, 0.00, 0.48), with 7 S at 2.91 to 3.36 Å, 2 Nb at 3.66 Å and 1 Ba at 3.23 Å.", "The path that was followed crosses the crystal along b. With other hops, which only the potential followed here and puts no higher than the limiting one, a path crosses the crystal in the ab plane. The search tries no hop longer than 6.3 Å, and the 1.11 eV hop is nearly that long, so it may have missed a lower path.", "The barrier isn't corrected for the strain between the defect and its periodic copies, which is often worth 0.1 eV. The potential's correction, from a cell of 240 atoms (18.7 Å), wasn't applied, since not every form and saddle could be followed into that cell. With the larger cell's energies, the potential's own barrier would go from 1.28 to 1.16 eV. No elastic band was run there, and its forms and saddles were only relaxed again, so one of them may have turned into another.", "For comparison, r²SCAN by the DFT code puts the limiting saddle 1.26 eV above the same form of the interstitial, in the same supercell, where HSE06 has 1.11.", "The supercell's net moment is 0.0 μB with the interstitial at rest, and 0.0 at the saddle. Each was started from one pattern of spins, and other states of the spins or orbitals, which weren't searched, could shift the barrier.", "On the interstitial as r²SCAN had relaxed it, HSE06 found forces of 0.17 eV/Å (rms), and took 1 step, which moved atoms by up to 0.06 Å. On the saddle as r²SCAN had relaxed it, HSE06 found forces of 0.17 eV/Å (rms), and took 1 step, which moved atoms by up to 0.07 Å.", "Of 7 candidate hops, the potential has a finished band for each. With no correction for the cell's size, it has the limiting hop's top at 1.28 eV. The lowest hops that this calculation left to the potential are one of 1.38 Å along [2 0 −1], with its top at 0.17 eV; one in which 2 atoms move together, by 4.95 and 4.95 Å, at 1.73 eV.", "In the supercell the potential has 1.52 eV for the saddle that limits its own easiest path, and on the same structures, with no atom moved, a second potential, MACE-MPA-0, has 1.18 eV.", "The remaining notes are on the crystal's structure and ground state.", "The crystal's relaxation began in space group R-3m with 20 atoms in the primitive cell, and didn't keep that symmetry.", "Without a U, the gap in r²SCAN of a compound with moments on an open d shell can be several times too narrow."]}, "run_times": {"this_property": ["PBEsol+U single point (40 atoms, 6 k-points, spin-polarised): 39 s on 4 vCPUs (Intel Xeon).", "HSE06 single point, 2 runs (40 atoms, 4 k-points, spin-polarised): 30 s to 1.7 min each on 16 vCPUs.", "HSE06 single point, 14 runs (121 atoms, 2 k-points, spin-polarised, charged cell): 2.5 to 11 min each on 32 vCPUs, summing to 77 min.", "r²SCAN single point (40 atoms, 4 k-points, spin-polarised): 41 s on 4 vCPUs (Intel Xeon).", "r²SCAN single point, 15 runs (121 atoms, 2 k-points, spin-polarised, charged cell): 28 to 84 s each on 16 vCPUs, summing to 13 min.", "The learned potential PET-OMat, relaxations and nudged elastic bands for an interstitial's hops, then single points of the smaller cell in MACE-MPA-0 (121 atoms, at least 7 paths, minima and saddles relaxed again with 241 atoms): 1.9 h on 16 vCPUs (AMD EPYC).", "The learned potential PET-OMat, finite-difference Hessian to precondition DFT's steps, 5 runs (121 atoms): 85 s to 2.1 min each on 4 vCPUs (AMD EPYC), summing to 9.0 min.", "Together these used 76 vCPU-hours."]}}